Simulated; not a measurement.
{"material": "WSiGeN₄ (N–Ge–N–W–N–Si–N from the bottom) on MoSi₂N₄, parallel", "series": ["One layer on MoSi₂N₄, parallel, on a common lattice: the upper layer changes", "WSiGeN₄ (N–Ge–N–W–N–Si–N from the bottom) on one layer, parallel, on a common lattice: the lower layer changes"], "method": "Plane-wave PAW DFT in VASP, with static nuclei and a dipole correction, for a free-standing stack. It's relaxed in r²SCAN+rVV10 at 550 eV and 15×15 k-points, and again in each of rev-vdW-DF2, optB86b-vdW and LDA, on that method's own lattice. The layers are strained to one lattice, at which their tensions cancel, so there is no moiré. HSE06-D3(BJ) gives single points on the r²SCAN+rVV10 structures, at 450 eV and 6×6 k-points. Levels are generalised Kohn–Sham ones, on the mesh and the lines of symmetry, or for HSE06 on its mesh and at the main method's edges and valleys. Spin–orbit coupling is left out unless it's named, and starts with spin were tried in r²SCAN+rVV10. Each layer's type of structure is assumed, and it may never have been made in that form. The whole upper layer is shifted along the cell's long diagonal, and at each shift only its mean place in the plane is held. Each stacking keeps its symmetry, which in the hollows is threefold. Barriers and stresses are read from a Fourier series through those energies and slopes. Real bilayers switch by moving their walls, so the barrier gives no coercive field. The FFT grids are set by hand, so that compared runs share them, and VASP warns wherever one is under its accurate size.", "definitions": "In the eclipsed stacking the facing anions lie over each other, and the hollow ones are a third and two thirds of the cell's long diagonal from it. A stacking's letters are its planes' sites from the bottom, with capitals for the anions and a space between layers. Two layers are parallel if the sites run the same way from the first plane of each to its second. The binding energy is against the layers alone on the same lattice, per area of one interface, and a spacing is between the facing planes of atoms. The potential's step is the electrostatic potential in the vacuum above less that below, and so is positive where the dipole points up. An electron's vacuum level is that much higher below than above. The polarisation is the dipole per area, which is ε₀ times the step. The moved electrons are those that cross the middle of a gap as the layers are put together.", "known_errors": ["Against measurements, r²SCAN+rVV10's mean absolute error, as a share of their mean, is 16% for the steps of BN's and four dichalcogenides' parallel stacks of 2 to 6 layers (chiefly Wang et al., arXiv:2108.07659, and Cao et al., arXiv:2407.20303; 14 values, mostly too low; 18% in changes between like cases, with 13 of 16 the right way; mark met); 2.8% for a BN bilayer's steps up to 1.7 GPa (arXiv:2609.30491; 5 values, mostly too high; 13% in changes between like cases, with 10 of 10 the right way; mark met); 6% for the splittings at K between the layers of WSe₂ (2 values; 36% in changes between like cases, with 1 of 1 the right way; mark met); 7% for bilayers' shear modes (10 values, mostly too low; 29% in changes between like cases, with 4 of 4 the right way; mark met); 6% for their breathing modes (7 values, mostly too low; 48% in changes between like cases, with 5 of 5 the right way; mark met); 51% for a shear wall's width in WS₂ (Weston et al., arXiv:1911.12664, who don't define it; 1 value, too high; mark missed); 0.3% for hexagonal layers' lattice constants, against their bulk crystals' (11 values, mostly too high; 2.2% in changes between like cases, with 53 of 53 the right way; mark met); 1.6% for the distances between layers' middles, against their bulk crystals' (13 values, mostly too high; 3.4% in changes between like cases, with 67 of 67 the right way; mark met). The marks are our own, and were set beforehand.", "Barriers and binding energies weren't checked against measurements. In an early sample of these bilayers, the bridge's energy differs from the RPA's by 6% (40 cases, and 30% at worst) in r²SCAN+rVV10, and by 77% (40 cases, mostly above, and 124% at worst) in HSE06-D3(BJ). Neither the RPA nor HSE06-D3(BJ) has its own spacings, on which that energy depends steeply.", "The LDA has no long-range dispersion. Its binding energies in an early sample of bilayers differ from r²SCAN+rVV10's by 34% (144 cases, mostly below, and 50% at worst).", "In an early sample, Quantum ESPRESSO differs from VASP by 7% (47 cases, mostly below, and at worst −9.9 against +1.9 mV) in the step, and 11% (56 cases, mostly below, and 18% at worst) in the bridge's energy. Each such percentage is the sum of the differences' sizes over the sum of the values'. A later case can differ by more than the sample's worst.", "A Janus layer's own step differs between the codes through Quantum ESPRESSO's potentials, which were made for PBE. In one MoSSe layer its step is 11% under VASP's with PseudoDojo's and 5% over with SG15's, while harder potentials move VASP's by under 2%.", "Band edges and gaps weren't checked against measurements. These methods' gaps, HSE06's included, are usually under a free layer's quasiparticle gap."], "layers_from_the_bottom": [{"layer": "MoSi₂N₄", "structure": "of MoSi₂N₄'s type", "r²SCAN+rVV10": {"own_lattice_constant_A": 2.891, "strain_percent": 0.9, "size_of_its_own_step_V": 0.0}}, {"layer": "WSiGeN₄ (N–Ge–N–W–N–Si–N from the bottom)", "structure": "of MoSi₂N₄'s type", "r²SCAN+rVV10": {"own_lattice_constant_A": 2.945, "strain_percent": -0.94, "size_of_its_own_step_V": 0.557}}], "symmetry": "The two hollow stackings aren't related by symmetry, so they can differ in energy, and their dipoles needn't be opposite.", "lattice_constant_A": {"r²SCAN+rVV10": 2.917, "rev-vdW-DF2": 2.93, "optB86b-vdW": 2.929, "LDA": 2.905}, "binding_energy_in_the_lower_hollow_meV_per_A2": {"r²SCAN+rVV10": 27.31, "LDA": 9.9}, "stackings": {"first hollow": {"sites": "AbBcBbA BcCaCcB", "spacing_A": {"r²SCAN+rVV10": 2.918, "rev-vdW-DF2": 2.925, "optB86b-vdW": 2.911, "LDA": 2.907}, "potential's_step_mV": {"r²SCAN+rVV10": 684.8, "rev-vdW-DF2": 679.6, "optB86b-vdW": 677.8, "LDA": 682.3, "HSE06-D3(BJ)": 696.0}, "upward_force_left_on_the_upper_layer_eV_per_A_per_cell": {"HSE06-D3(BJ)": -0.072}, "electrons_moved_up_1e12_per_cm2": {"r²SCAN+rVV10": [-2.46]}, "shear_mode_of_rigid_layers_per_cm": {"r²SCAN+rVV10": 17.8, "rev-vdW-DF2": 16.8, "optB86b-vdW": 17.1, "LDA": 16.8}, "breathing_mode_of_rigid_layers_per_cm": {"r²SCAN+rVV10": 30.4, "rev-vdW-DF2": 28.9, "optB86b-vdW": 29.5, "LDA": 25.6}, "gap_eV": {"r²SCAN+rVV10": 1.594, "rev-vdW-DF2": 1.408, "rev-vdW-DF2 with spin–orbit coupling": 1.366, "optB86b-vdW": 1.416, "LDA": 1.375, "HSE06": 2.107}, "valence_and_conduction_edges_against_the_vacuum_above_eV": {"r²SCAN+rVV10": [-4.687, -3.092], "rev-vdW-DF2": [-4.804, -3.396], "rev-vdW-DF2 with spin–orbit coupling": [-4.805, -3.44], "optB86b-vdW": [-4.766, -3.35], "LDA": [-4.768, -3.393], "HSE06": [-5.074, -2.967]}, "their_places": {"r²SCAN+rVV10": ["Γ, with 97% and 3% on the layers from the bottom", "K, with 0% and 100% on the layers from the bottom"], "rev-vdW-DF2 with spin–orbit coupling": ["Γ, with 98% and 2% on the layers from the bottom", "K, with 0% and 100% on the layers from the bottom"], "HSE06": ["Γ, with 97% and 3% on the layers from the bottom", "K, with 0% and 100% on the layers from the bottom"]}}, "second hollow": {"sites": "AbBcBbA CaAbAaC", "energy_over_the_first_hollow_meV_per_cell": {"r²SCAN+rVV10": 4.06, "rev-vdW-DF2": 4.65, "optB86b-vdW": 4.76, "LDA": 5.44, "HSE06-D3(BJ)": 6.64}, "spacing_A": {"r²SCAN+rVV10": 2.937, "rev-vdW-DF2": 2.965, "optB86b-vdW": 2.951, "LDA": 2.951}, "potential's_step_mV": {"r²SCAN+rVV10": 462.7, "rev-vdW-DF2": 463.4, "optB86b-vdW": 454.8, "LDA": 449.0, "HSE06-D3(BJ)": 476.4}, "upward_force_left_on_the_upper_layer_eV_per_A_per_cell": {"HSE06-D3(BJ)": -0.059}, "electrons_moved_up_1e12_per_cm2": {"r²SCAN+rVV10": [1.79]}, "shear_mode_of_rigid_layers_per_cm": {"r²SCAN+rVV10": 16.6, "rev-vdW-DF2": 15.0, "optB86b-vdW": 15.3, "LDA": 14.6}, "breathing_mode_of_rigid_layers_per_cm": {"r²SCAN+rVV10": 30.9, "rev-vdW-DF2": 28.6, "optB86b-vdW": 29.2, "LDA": 25.4}, "gap_eV": {"r²SCAN+rVV10": 1.681, "rev-vdW-DF2": 1.53, "rev-vdW-DF2 with spin–orbit coupling": 1.528, "optB86b-vdW": 1.534, "LDA": 1.514, "HSE06": 2.133}, "valence_and_conduction_edges_against_the_vacuum_above_eV": {"r²SCAN+rVV10": [-4.898, -3.217], "rev-vdW-DF2": [-5.013, -3.483], "rev-vdW-DF2 with spin–orbit coupling": [-5.015, -3.487], "optB86b-vdW": [-4.982, -3.448], "LDA": [-4.993, -3.48], "HSE06": [-5.279, -3.146]}, "their_places": {"r²SCAN+rVV10": ["Γ, with 92% and 8% on the layers from the bottom", "K, with 100% and 0% on the layers from the bottom"], "rev-vdW-DF2 with spin–orbit coupling": ["Γ, with 94% and 6% on the layers from the bottom", "K, with 100% and 0% on the layers from the bottom"], "HSE06": ["Γ, with 86% and 14% on the layers from the bottom", "K, with 100% and 0% on the layers from the bottom"]}}, "bridge": {"sites": "midway between the hollows", "energy_over_the_first_hollow_meV_per_cell": {"r²SCAN+rVV10": 15.83, "LDA": 13.52, "HSE06-D3(BJ)": 21.63}, "spacing_A": {"r²SCAN+rVV10": 3.015, "LDA": 3.034}, "potential's_step_mV": {"r²SCAN+rVV10": 563.1, "LDA": 549.0, "HSE06-D3(BJ)": 576.0}, "upward_force_left_on_the_upper_layer_eV_per_A_per_cell": {"HSE06-D3(BJ)": -0.063}}, "eclipsed": {"sites": "AbBcBbA AbBcBbA", "energy_over_the_first_hollow_meV_per_cell": {"r²SCAN+rVV10": 70.39, "rev-vdW-DF2": 59.27, "optB86b-vdW": 62.04, "LDA": 46.7, "HSE06-D3(BJ)": 96.51}, "spacing_A": {"r²SCAN+rVV10": 3.452, "rev-vdW-DF2": 3.436, "optB86b-vdW": 3.419, "LDA": 3.567}, "potential's_step_mV": {"r²SCAN+rVV10": 548.7, "rev-vdW-DF2": 539.4, "optB86b-vdW": 534.4, "LDA": 532.3, "HSE06-D3(BJ)": 560.9}, "upward_force_left_on_the_upper_layer_eV_per_A_per_cell": {"HSE06-D3(BJ)": -0.064}}}, "sliding_between_the_hollows": {"change_in_the_step_from_the_first_to_the_second_mV": {"r²SCAN+rVV10": -222.1, "rev-vdW-DF2": -216.2, "optB86b-vdW": -223.0, "LDA": -233.3, "HSE06-D3(BJ)": -219.6}, "half_the_change_in_polarisation_pC_per_m": {"r²SCAN+rVV10": 0.983, "rev-vdW-DF2": 0.957, "optB86b-vdW": 0.987, "LDA": 1.033, "HSE06-D3(BJ)": 0.972}, "methods_agree_on_that_change's_sign": "yes", "methods_agree_on_the_lower_hollow": "yes", "barrier_from_the_lower_hollow_meV_per_cell": {"r²SCAN+rVV10": 15.87, "LDA": 13.64}, "barrier_from_the_lower_hollow_meV_per_A2": {"r²SCAN+rVV10": 2.154, "LDA": 1.867}, "barrier_from_the_higher_hollow_meV_per_cell": {"r²SCAN+rVV10": 11.82, "LDA": 8.2}, "largest_shear_stress_out_of_the_lower_hollow_MPa": {"r²SCAN+rVV10": 613.0, "rev-vdW-DF2": 540.0, "optB86b-vdW": 561.0, "LDA": 534.0}}, "r²SCAN+rVV10_along_the_long_diagonal": {"shift_from_the_eclipsed_stacking_A": [0.0, 0.842, 1.684, 2.105, 2.526, 2.947, 3.368, 4.21], "energy_meV_per_cell": [70.39, 42.64, 0.0, 8.37, 15.83, 11.03, 4.06, 43.24], "spacing_A": [3.452, 3.195, 2.918, 2.954, 3.015, 2.971, 2.937, 3.199], "potential's_step_mV": [548.7, 574.5, 684.8, 643.0, 563.1, 493.2, 462.7, 531.7]}, "r²SCAN+rVV10_structure_in_the_first_hollow": {"cell_A": [[2.5262, -1.4585, 0.0], [2.5262, 1.4585, 0.0], [0.0, 0.0, 32.0]], "fractional_positions": {"N": "0.0000 0.0000 0.2338; 0.3333 0.3333 0.3032; 0.3333 0.3333 0.3807; 0.0000 0.0000 0.4500; 0.3333 0.3333 0.5412; 0.6667 0.6667 0.6189; 0.6667 0.6667 0.6968; 0.3333 0.3333 0.7662", "Si": "0.3333 0.3333 0.2490; 0.3333 0.3333 0.4349; 0.6667 0.6667 0.7511", "Mo": "0.6667 0.6667 0.3420", "Ge": "0.6667 0.6667 0.5612", "W": "0.0000 0.0000 0.6578"}}, "run_times": ["r²SCAN+rVV10 relaxation in VASP, 16 runs (7 to 14 atoms): 118 to 1,870 s each on 16 vCPUs (AMD EPYC, Intel Xeon).", "r²SCAN+rVV10 relaxation in VASP, 6 runs (14 atoms): 873 to 1,824 s each on 32 vCPUs (AMD EPYC, Intel Xeon).", "r²SCAN+rVV10 single point and bands in VASP, 2 runs (14 atoms): 335 to 354 s each on 32 vCPUs (AMD EPYC).", "r²SCAN+rVV10 single points in VASP, 2 runs (14 atoms): 1,231 to 1,616 s each on 16 vCPUs (AMD EPYC, Intel Xeon).", "rev-vdW-DF2 relaxation in VASP, 6 runs (7 atoms): 123 to 334 s each on 8 vCPUs (AMD EPYC).", "rev-vdW-DF2 relaxation in VASP, 12 runs (7 to 14 atoms): 178 to 1,178 s each on 16 vCPUs (AMD EPYC, Intel Xeon).", "rev-vdW-DF2 single point and bands in VASP, 2 runs (14 atoms): 172 to 198 s each on 32 vCPUs (AMD EPYC).", "rev-vdW-DF2 single point and bands with spin–orbit coupling in VASP, 2 runs (14 atoms): 1,034 to 1,245 s each on 32 vCPUs (AMD EPYC).", "rev-vdW-DF2 single points in VASP, 2 runs (14 atoms): 766 to 847 s each on 16 vCPUs (AMD EPYC, Intel Xeon).", "optB86b-vdW relaxation in VASP, 6 runs (7 atoms): 128 to 427 s each on 8 vCPUs (AMD EPYC).", "optB86b-vdW relaxation in VASP, 12 runs (7 to 14 atoms): 184 to 2,353 s each on 16 vCPUs (AMD EPYC, Intel Xeon).", "optB86b-vdW single point and bands in VASP, 2 runs (14 atoms): 179 to 212 s each on 32 vCPUs (AMD EPYC).", "optB86b-vdW single points in VASP, 2 runs (14 atoms): 713 to 733 s each on 16 vCPUs (AMD EPYC).", "LDA relaxation in VASP, 6 runs (7 atoms): 62 to 341 s each on 8 vCPUs (AMD EPYC).", "LDA relaxation in VASP, 12 runs (7 to 14 atoms): 165 to 1,725 s each on 16 vCPUs (AMD EPYC, Intel Xeon).", "LDA single point and bands in VASP, 2 runs (14 atoms): 141 to 152 s each on 32 vCPUs (AMD EPYC).", "LDA single points in VASP, 2 runs (14 atoms): 476 to 594 s each on 16 vCPUs (AMD EPYC, Intel Xeon).", "HSE06-D3(BJ) single point in VASP, 4 runs (14 atoms): 902 to 1,918 s each on 32 vCPUs (AMD EPYC).", "r²SCAN+rVV10 single points with spin in VASP, 2 runs (14 atoms): 1,074 to 1,121 s each on 16 vCPUs (AMD EPYC, Intel Xeon).", "r²SCAN+rVV10 single points of the layers, together and alone, in VASP, 2 runs (14 atoms): 419 to 566 s each on 16 vCPUs (AMD EPYC)."]}